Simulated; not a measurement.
{"formula": "Ba5Cr3O12F", "space_group": "P6_3", "property": "magnetic ground state among collinear orders", "method": {"name": "r²SCAN+U (U = 1 eV on Cr)", "program": "dft", "known_error": "On oxides and halides with a U in our tests, it told rightly whether a magnet has a net moment or is an antiferromagnet in 158 of 184, missed measured ordered moments by 0.3 μB on average, and gave an order to 10 of 11 that really have none. Its competing phases and elements may have used any of our builds. Put on one zero, their energies agreed within 0.13 meV per atom in nine of ten, but about one magnetic run in fifty ended in another state."}, "notes": ["The moments are spins alone, and a site's is that within a sphere whose radius is about 0.4 of its atom's shortest bond.", "With a U, an order of the d orbitals can distort a crystal far more than it really does."], "caution": "Some of these results are doubtful; see the notes after them.", "structure": {"cell": {"a": 10.4, "c": 7.867}, "sites": [["Ba", "2b", "1/3", "2/3", 0], ["Ba", "2b", "1/3", "2/3", 0.5002], ["Ba", "6c", 0.0153, 0.2554, 0.253], ["Cr", "6c", 0.0334, 0.4018, 0.7539], ["O", "6c", 0.085, 0.34, 0.5815], ["O", "6c", 0.0969, 0.3564, 0.929], ["O", "6c", 0.1259, 0.5907, 0.7496], ["O", "6c", 0.1547, 0.6758, 0.2527], ["F", "2a", 0, 0, 0.2779]], "relaxed_in": "r²SCAN+U (U = 1 eV on Cr)", "starting_structure": "a calculated one from the Materials Project"}, "values": {"magnetic_order": "ferromagnetic", "kind_of_order_is_decided_in_this_method": false, "net_moment_μB_per_formula_unit": 3.0, "magnetisation_T": 0.095, "site_moments_μB": {"Cr": 0.77}, "list_of_orders": [{"order": "parallel spins", "energy_meV_per_magnetic_atom": 0}, {"order": "spins opposed in 1/3 of the Cr–Cr pairs at 4.64 Å, 1/3 at 5.12 Å and 1/3 at 5.62 Å", "energy_meV_per_magnetic_atom": 0.9}, {"order": "spins opposed in 2/3 of the Cr–Cr pairs at 4.64 Å, 2/3 at 5.12 Å and none at 5.62 Å", "energy_meV_per_magnetic_atom": 1.0}, {"order": "spins opposed in 1/3 of the Cr–Cr pairs at 4.64 Å, 2/3 at 5.12 Å and 1/3 at 5.62 Å", "energy_meV_per_magnetic_atom": 1.0}, {"order": "spins opposed in all of the Cr–Cr pairs at 4.64 Å, 2/3 at 5.12 Å and 1/3 at 5.62 Å", "energy_meV_per_magnetic_atom": 1.4}]}, "ground_state": {"method": "r²SCAN+U", "program": "dft", "energy_above_hull_meV_per_atom": 0}, "notes_on_the_results": {"notes": ["By their coarse meshes of k-points, the list's energies can be several meV off.", "The crystal's relaxation began in space group P6_3/m with 42 atoms in the primitive cell, and didn't keep that symmetry.", "The magnetic order is undecided, since the lowest states are too close to rank with confidence. One of them has a net moment of 2.0 μB per formula unit, and the values are for another.", "This is the lowest state found from 14 collinear starts. The list's distances and energies, per Cr, are from rougher runs with fewer k-points, on the structure relaxed from parallel spins. With the full k-points, and relaxed only where that promised a gain, the best other state lies 0.9 meV per Cr higher. In the rougher runs, an opposed order at +1.4 meV per Cr has a gap in r²SCAN+U that is 0.08 eV wider than parallel spins'. The list leaves out further states, from +1.2 up.", "The electrons with a U may settle in several states, and this is the lowest that a search found in this cell. The orbitals with a U have less symmetry than the starting structure, and the atoms were free to follow.", "In our tests on oxides of tetravalent or pentavalent Cr, so narrow a gap in r²SCAN with a U was typically a quarter of HSE06's. So it may be several times too narrow, though the only one that we could set against measurement was too wide."]}}